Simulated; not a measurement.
{"material": "PdIn on InAlP₂(110)", "family": "semiconductors under one contact", "design": {"semiconductor": "InAlP2", "face": "(110)", "contact": "PdIn"}, "name": "PdIn on InAlP₂(110)", "semiconductor": "InAlP2", "semiconductor_face": "(110)", "contact": "PdIn", "contact_structure": "CsCl type", "contact_space_group": "Pm-3m", "spin": "none, so any magnetic order is left out", "terminating_element": null, "segregated_element": null, "method": "Periodic cells of alternating semiconductor and contact, each with two interfaces and its own orientation of the contact, which takes the strain. The learned potential PET-MAD chose each cell's endings and arrangement. Our DFT code then relaxed all but the semiconductor's middle in r²SCAN (PAW, 480 eV). A barrier joins r²SCAN's Fermi level to the bulk's HSE06 band edges through the electrostatic potential in that middle, with spin–orbit coupling in the valence edge. It and the interface energy are means of the cell's two interfaces. The interface energy is against the bulk semiconductor and the strained contact, whose strain energy is the learned potential's, at the chemical potentials given, which are in the middle of any range that is left free, and against the pure element for any added atoms. That with no reservoir has each cell at the potentials that favour it least, of those that the two crystals allow with the difference between the two mixed elements held as given. A relaxation has settled once its forces are under 0.12 eV/Å and the next step promises under 0.03 eV, or once they are under 0.35 eV/Å and two steps have gained under 0.03 eV.", "check_against_measurements": {"summary": "The calculated electron barriers were compared with 84 published values, for cleanly laid metals and a few silicides on 16 semiconductors, and their difference between two semiconductors under one contact was 0.42 eV off (root mean square), or 0.38 eV without two partly finished cases. Diamond, SiC, GaN and ZnO were then set aside, as their barriers had been 0.6 to 1.2 eV off in separate checks of changing the contact, and on the other eleven it was 0.30 eV off, against 0.58 eV for predicting none, with barriers that were 0.16 eV too low on average, and nearly 0.4 eV on ZnS, ZnTe and CdTe. The difference between two contacts on one III–V crystal was worse than predicting none, and so was that between two nitrides or other such compounds on Si or Ge. On Ge, counting a later comparison, six of the seven contacts that were calculated under 0.35 eV measure 0.49 to 0.60. The ordered alloys, InAs, GaSb, AlSb, AlP, BP, BAs, BeTe, CdSe, the polar faces of CdS, compound contacts on any of these but Si and Ge, hole barriers, interface energies and the effect of changing the face are unchecked.", "properties": {"electron barrier": {"bar": "missed, with an error in a change of 0.42 eV, against a bar of 0.40 and 1.50 for predicting no change, once two partly finished cases are counted", "least_change_taken_as_resolved": "0.45 eV"}}, "failed": {"a barrier's change between two contacts on one III–V crystal": "an error in a change of 0.22 eV, against a bar of 0.40 and 0.17 for predicting no change", "a barrier's change between two nitrides or other such compounds on Si or Ge": "an error in a change of 0.36 eV, against a bar of 0.40 and 0.26 for predicting no change"}}, "notes": ["every interface is clean and at 0 K; the search lets the outer 3 to 4 Å of each crystal mix, which for a reactive metal can take up most or all of the contact, as that may be only 11 Å thick", "the search is short and can miss the lowest arrangement, and the barriers have no image lowering or band bending", "the k-mesh is shifted to leave out the zone's centre, so states at a band's very edge aren't sampled; a negative barrier means that the Fermi level lies in the band, and its size is rough", "VASP supplied the band edges' small steps from the k-mesh to the true extrema, and the spin–orbit shift", "the two mixed elements' chemical potentials differ as the energies of formation of InP and AlP do, or as nearly as the contact allows", "InAlP₂ is an ordered crystal, which stands for the alloy with equal parts"], "electron_barrier_eV": 1.24, "hole_barrier_eV": 0.99, "hse06_band_gap_eV": 2.23, "interface_energy_J_per_m2": 0.76, "interface_energy_with_no_reservoir_J_per_m2": 0.93, "values_are": "means over the cells", "cells_without_a_result": 0, "barrier_standard_error_eV": 0.07, "barrier_standard_error_is": "from the 0.14 eV by which such a contact's cells usually scatter", "chemical_potentials_against_the_elements_eV": {"In": -0.36, "Al": -1.1, "P": -0.36, "Pd": -0.78}, "cells": [{"contact_face": "(111)", "contact_strains_percent": [0.3, -1.4], "area_angstrom2": 91.3, "formula": "Al24In61P52Pd28", "electron_barrier_eV": 1.31, "hole_barrier_eV": 0.92, "interface_energy_J_per_m2": 0.76, "k_mesh": [4, 2, 1], "largest_force_eV_per_angstrom": 0.036, "relaxation_settled": true, "thickest_mixed_layer_angstrom": 0.0, "contact_atoms": 61, "contact_atoms_over_3.6_angstrom_from_the_semiconductors": 41, "structure_from_the_learned_potential": {"lattice_angstrom": [[-8.024, 0.0, 0.0], [-4.012, -11.384, 0.0], [3.725, 4.227, 38.973]], "species": ["Pd", "Pd", "Pd", "Pd", "Pd", "In", "In", "In", "In", "In", "Pd", "Pd", "Pd", "Pd", "Pd", "In", "In", "In", "In", "In", "In", "In", "In", "P", "P", "P", "P", "P", "P", "P", "P", "Al", "Al", "Al", "Al", "In", "In", "In", "In", "P", "P", "P", "P", "Al", "P", "Al", "P", "Al", "P", "Al", "P", "In", "In", "In", "In", "P", "P", "P", "P", "Al", "P", "Al", "P", "Al", "P", "Al", "P", "In", "In", "In", "In", "P", "P", "P", "P", "Al", "P", "Al", "P", "Al", "P", "Al", "P", "In", "In", "In", "In", "P", "P", "P", "P", "Al", "P", "Al", "P", "Al", "P", "Al", "P", "P", "P", "P", "P", "In", "In", "In", "In", "Al", "Al", "Al", "Al", "P", "P", "P", "P", "P", "P", "P", "In", "P", "In", "In", "In", "In", "In", "In", "In", "Pd", "Pd", "Pd", "In", "In", "In", "In", "In", "Pd", "Pd", "Pd", "Pd", "Pd", "In", "In", "In", "In", "In", "Pd", "Pd", "Pd", "Pd", "Pd", "In", "In", "In", "In", "In", "Pd", "Pd", "Pd", "Pd", "Pd", "In", "In", "In", "In", "In"], "cartesian_positions_angstrom": [[-3.84, -2.523, -17.07], [-3.708, -7.16, -16.552], [-7.79, -4.79, -16.69], [-7.878, -0.217, -16.623], [-7.701, -9.37, -16.442], [-5.16, -0.444, -15.917], [-9.061, -7.078, -15.587], [-1.42, -2.24, -15.699], [-5.04, -4.517, -15.631], [-5.107, -9.337, -15.42], [-6.319, -6.916, -14.993], [-6.803, -2.529, -14.992], [-2.209, -4.592, -14.803], [-10.22, -9.446, -14.802], [-3.912, -2.268, -14.243], [-3.738, -6.565, -13.921], [-7.67, -0.059, -13.854], [-7.75, -4.889, -13.77], [-7.748, -10.455, -13.749], [-2.077, -3.085, -12.349], [-6.046, -2.773, -12.256], [-9.886, -8.705, -12.204], [-6.115, -8.662, -12.125], [-3.98, -1.225, -12.072], [-7.984, -6.9, -12.034], [-8.164, -1.394, -11.817], [-3.985, -7.362, -11.622], [-5.985, -4.359, -10.171], [-2.018, -4.412, -10.134], [-9.986, -10.15, -10.068], [-6.05, -10.12, -10.001], [-7.996, -5.671, -10.035], [-3.994, -0.076, -9.977], [-4.016, -5.696, -9.963], [-8.04, 0.009, -9.94], [-10.016, -8.554, -8.072], [-1.996, -2.886, -8.081], [-6.013, -2.885, -8.079], [-6.032, -8.527, -8.03], [-8.025, -6.963, -8.026], [-4.004, -1.348, -7.989], [-4.008, -6.997, -7.98], [-8.015, -1.325, -7.984], [-8.024, -5.692, -6.018], [-10.03, -10.09, -6.018], [-4.012, -5.692, -6.018], [-6.018, -10.09, -6.018], [-4.012, 0.0, -6.018], [-6.018, -4.398, -6.018], [-8.024, 0.0, -6.018], [-2.006, -4.398, -6.018], [-10.03, -8.538, -4.012], [-6.018, -8.538, -4.012], [-6.018, -2.846, -4.012], [-2.006, -2.846, -4.012], [-8.024, -6.986, -4.012], [-4.012, -6.986, -4.012], [-4.012, -1.294, -4.012], [-8.024, -1.294, -4.012], [-8.024, -5.692, -2.006], [-10.03, -10.09, -2.006], [-4.012, -5.692, -2.006], [-6.018, -10.09, -2.006], [-4.012, 0.0, -2.006], [-6.018, -4.398, -2.006], [-8.024, 0.0, -2.006], [-2.006, -4.398, -2.006], [-10.03, -8.538, 0.0], [-6.018, -8.538, 0.0], [-6.018, -2.846, 0.0], [-2.006, -2.846, 0.0], [-8.024, -6.986, 0.0], [-4.012, -6.986, 0.0], [-4.012, -1.294, 0.0], [-8.024, -1.294, 0.0], [-8.024, -5.692, 2.006], [-10.03, -10.09, 2.006], [-4.012, -5.692, 2.006], [-6.018, -10.09, 2.006], [-4.012, 0.0, 2.006], [-6.018, -4.398, 2.006], [-8.024, 0.0, 2.006], [-2.006, -4.398, 2.006], [-10.03, -8.538, 4.012], [-6.018, -8.538, 4.012], [-6.018, -2.846, 4.012], [-2.006, -2.846, 4.012], [-8.024, -6.986, 4.012], [-4.012, -6.986, 4.012], [-4.012, -1.294, 4.012], [-8.024, -1.294, 4.012], [-8.024, -5.692, 6.018], [-10.03, -10.09, 6.018], [-4.012, -5.692, 6.018], [-6.018, -10.09, 6.018], [-4.012, 0.0, 6.018], [-6.018, -4.398, 6.018], [-8.024, 0.0, 6.018], [-2.006, -4.398, 6.018], [-4.018, -1.32, 7.968], [-8.026, -7.022, 7.981], [-4.012, -6.981, 8.015], [-8.032, -1.305, 8.025], [-2.004, -2.864, 8.05], [-6.006, -8.55, 8.05], [-6.034, -2.872, 8.075], [-10.047, -8.565, 8.07], [-4.003, 0.032, 9.907], [-8.019, -5.762, 9.981], [-4.026, -5.691, 10.014], [-8.049, -0.053, 10.049], [-1.975, -4.438, 10.054], [-6.012, -10.076, 10.088], [-10.058, -10.127, 10.088], [-6.05, -4.413, 10.115], [-3.936, -1.493, 11.684], [-8.058, -7.125, 11.902], [-4.023, -6.954, 11.994], [-1.905, -2.976, 12.151], [-8.019, -1.204, 12.165], [-5.995, -2.943, 12.224], [-6.002, -8.577, 12.214], [-10.065, -8.672, 12.224], [-4.208, -10.408, 13.723], [-4.246, -0.305, 13.812], [-3.803, -5.131, 13.818], [-8.766, -5.659, 13.868], [-7.997, -2.946, 14.103], [-5.019, -2.925, 14.815], [-9.764, -9.73, 14.733], [-6.84, -9.452, 15.253], [-2.387, -2.742, 15.536], [-6.659, -4.941, 15.657], [-2.709, -7.344, 15.557], [-6.764, -0.847, 15.651], [-8.06, -7.281, 16.392], [-3.986, -0.555, 16.487], [-4.128, -9.738, 16.415], [-3.991, -5.086, 16.638], [-8.043, -2.857, 16.967], [-9.379, -5.132, 17.646], [-5.298, -2.826, 17.625], [-1.396, -0.532, 17.52], [-9.461, -9.673, 17.458], [-5.41, -7.356, 17.283], [-6.775, -9.594, 18.084], [-2.797, -7.377, 18.379], [-6.655, -5.137, 18.515], [-2.664, -2.816, 18.484], [-6.734, -0.596, 18.514], [-8.14, -7.391, 19.362], [-4.011, -5.102, 19.509], [-8.053, -2.88, 19.634], [-4.045, -0.508, 19.386], [-4.158, -9.684, 19.222], [-1.411, -0.569, 20.484], [-9.562, -9.666, 20.265], [-5.478, -7.427, 20.155], [-9.375, -5.156, 20.713], [-5.348, -2.812, 20.462], [-6.892, -9.658, 21.16], [-2.809, -7.358, 21.265], [-6.65, -5.16, 21.369], [-2.711, -2.839, 21.332], [-6.715, -0.58, 21.362]]}, "structure_relaxed_in_r2scan": {"lattice_angstrom": [[-8.024, 0.0, 0.0], [-4.012, -11.384, 0.0], [3.699, 4.242, 39.038]], "species": ["Pd", "Pd", "Pd", "Pd", "Pd", "In", "In", "In", "In", "In", "Pd", "Pd", "Pd", "Pd", "Pd", "In", "In", "In", "In", "In", "In", "In", "In", "P", "P", "P", "P", "P", "P", "P", "P", "Al", "Al", "Al", "Al", "In", "In", "In", "In", "P", "P", "P", "P", "Al", "P", "Al", "P", "Al", "P", "Al", "P", "In", "In", "In", "In", "P", "P", "P", "P", "Al", "P", "Al", "P", "Al", "P", "Al", "P", "In", "In", "In", "In", "P", "P", "P", "P", "Al", "P", "Al", "P", "Al", "P", "Al", "P", "In", "In", "In", "In", "P", "P", "P", "P", "Al", "P", "Al", "P", "Al", "P", "Al", "P", "P", "P", "P", "P", "In", "In", "In", "In", "Al", "Al", "Al", "Al", "P", "P", "P", "P", "P", "P", "P", "In", "P", "In", "In", "In", "In", "In", "In", "In", "Pd", "Pd", "Pd", "In", "In", "In", "In", "In", "Pd", "Pd", "Pd", "Pd", "Pd", "In", "In", "In", "In", "In", "Pd", "Pd", "Pd", "Pd", "Pd", "In", "In", "In", "In", "In", "Pd", "Pd", "Pd", "Pd", "Pd", "In", "In", "In", "In", "In"], "cartesian_positions_angstrom": [[-3.845, -2.533, -17.067], [-3.7, -7.159, -16.594], [-7.77, -4.83, -16.758], [-7.848, -0.231, -16.648], [-7.701, -9.369, -16.476], [-5.148, -0.441, -15.899], [-9.075, -7.067, -15.609], [-1.436, -2.217, -15.684], [-5.048, -4.529, -15.64], [-5.108, -9.336, -15.442], [-6.326, -6.909, -15.061], [-6.823, -2.558, -15.004], [-2.228, -4.589, -14.829], [-10.285, -9.433, -14.823], [-3.959, -2.313, -14.219], [-3.778, -6.565, -13.951], [-7.714, -0.08, -13.871], [-7.76, -4.916, -13.776], [-7.767, -10.467, -13.73], [-2.063, -3.106, -12.364], [-6.041, -2.776, -12.256], [-9.885, -8.728, -12.211], [-6.127, -8.669, -12.085], [-3.952, -1.226, -12.06], [-7.984, -6.911, -12.039], [-8.157, -1.401, -11.814], [-3.973, -7.37, -11.648], [-5.974, -4.358, -10.171], [-2.007, -4.409, -10.128], [-9.974, -10.144, -10.058], [-6.036, -10.125, -9.982], [-7.988, -5.672, -10.032], [-3.985, -0.079, -9.967], [-4.003, -5.701, -9.966], [-8.023, 0.008, -9.933], [-10.012, -8.554, -8.065], [-1.994, -2.884, -8.074], [-6.008, -2.889, -8.076], [-6.028, -8.524, -8.02], [-8.023, -6.967, -8.027], [-4.003, -1.354, -7.983], [-4.004, -7.002, -7.983], [-8.01, -1.332, -7.982], [-8.024, -5.692, -6.018], [-10.03, -10.09, -6.018], [-4.012, -5.692, -6.018], [-6.018, -10.09, -6.018], [-4.012, 0.0, -6.018], [-6.018, -4.398, -6.018], [-8.024, 0.0, -6.018], [-2.006, -4.398, -6.018], [-10.03, -8.538, -4.012], [-6.018, -8.538, -4.012], [-6.018, -2.846, -4.012], [-2.006, -2.846, -4.012], [-8.024, -6.986, -4.012], [-4.012, -6.986, -4.012], [-4.012, -1.294, -4.012], [-8.024, -1.294, -4.012], [-8.024, -5.692, -2.006], [-10.03, -10.09, -2.006], [-4.012, -5.692, -2.006], [-6.018, -10.09, -2.006], [-4.012, 0.0, -2.006], [-6.018, -4.398, -2.006], [-8.024, 0.0, -2.006], [-2.006, -4.398, -2.006], [-10.03, -8.538, 0.0], [-6.018, -8.538, 0.0], [-6.018, -2.846, 0.0], [-2.006, -2.846, 0.0], [-8.024, -6.986, 0.0], [-4.012, -6.986, 0.0], [-4.012, -1.294, 0.0], [-8.024, -1.294, 0.0], [-8.024, -5.692, 2.006], [-10.03, -10.09, 2.006], [-4.012, -5.692, 2.006], [-6.018, -10.09, 2.006], [-4.012, 0.0, 2.006], [-6.018, -4.398, 2.006], [-8.024, 0.0, 2.006], [-2.006, -4.398, 2.006], [-10.03, -8.538, 4.012], [-6.018, -8.538, 4.012], [-6.018, -2.846, 4.012], [-2.006, -2.846, 4.012], [-8.024, -6.986, 4.012], [-4.012, -6.986, 4.012], [-4.012, -1.294, 4.012], [-8.024, -1.294, 4.012], [-8.024, -5.692, 6.018], [-10.03, -10.09, 6.018], [-4.012, -5.692, 6.018], [-6.018, -10.09, 6.018], [-4.012, 0.0, 6.018], [-6.018, -4.398, 6.018], [-8.024, 0.0, 6.018], [-2.006, -4.398, 6.018], [-4.017, -1.326, 7.967], [-8.02, -7.03, 7.976], [-4.008, -6.985, 8.011], [-8.029, -1.315, 8.02], [-2.003, -2.863, 8.04], [-5.997, -8.55, 8.043], [-6.03, -2.873, 8.067], [-10.042, -8.56, 8.058], [-4.001, 0.04, 9.893], [-8.017, -5.765, 9.969], [-4.027, -5.69, 10.004], [-8.042, -0.053, 10.031], [-1.975, -4.436, 10.047], [-6.004, -10.072, 10.083], [-10.056, -10.12, 10.071], [-6.051, -4.407, 10.111], [-3.931, -1.477, 11.682], [-8.055, -7.14, 11.888], [-3.99, -6.966, 11.985], [-1.898, -2.956, 12.123], [-7.993, -1.186, 12.164], [-5.971, -2.943, 12.23], [-5.985, -8.575, 12.2], [-10.039, -8.709, 12.23], [-4.144, -10.409, 13.716], [-4.187, -0.337, 13.842], [-3.846, -5.163, 13.815], [-8.743, -5.666, 13.854], [-8.023, -2.931, 14.072], [-5.066, -2.96, 14.845], [-9.664, -9.707, 14.771], [-6.799, -9.441, 15.247], [-2.422, -2.722, 15.5], [-6.701, -4.938, 15.705], [-2.69, -7.325, 15.551], [-6.774, -0.85, 15.649], [-8.058, -7.296, 16.419], [-4.038, -0.547, 16.515], [-4.11, -9.742, 16.444], [-4.002, -5.087, 16.655], [-8.082, -2.856, 16.957], [-9.397, -5.133, 17.668], [-5.309, -2.832, 17.633], [-1.419, -0.533, 17.502], [-9.456, -9.671, 17.493], [-5.417, -7.37, 17.298], [-6.762, -9.618, 18.13], [-2.818, -7.394, 18.335], [-6.681, -5.137, 18.567], [-2.664, -2.802, 18.534], [-6.753, -0.598, 18.527], [-8.151, -7.402, 19.385], [-4.001, -5.113, 19.516], [-8.049, -2.884, 19.643], [-4.063, -0.501, 19.412], [-4.157, -9.691, 19.275], [-1.444, -0.58, 20.508], [-9.559, -9.658, 20.3], [-5.484, -7.415, 20.234], [-9.351, -5.16, 20.734], [-5.359, -2.823, 20.44], [-6.897, -9.658, 21.219], [-2.813, -7.346, 21.294], [-6.643, -5.156, 21.422], [-2.73, -2.868, 21.347], [-6.734, -0.574, 21.39]]}}, {"contact_face": "(100)", "contact_strains_percent": [0.4, -5.3], "area_angstrom2": 91.3, "formula": "Al24In73P52Pd38", "electron_barrier_eV": 1.21, "hole_barrier_eV": 1.03, "interface_energy_J_per_m2": 0.76, "k_mesh": [4, 4, 1], "largest_force_eV_per_angstrom": 0.039, "relaxation_settled": true, "thickest_mixed_layer_angstrom": 0.0, "contact_atoms": 83, "contact_atoms_over_3.6_angstrom_from_the_semiconductors": 63, "structure_from_the_learned_potential": {"lattice_angstrom": [[8.024, 5.692, 0.0], [-8.024, 5.692, 0.0], [1.74, 2.51, 43.034]], "species": ["Pd", "Pd", "Pd", "Pd", "Pd", "Pd", "Pd", "Pd", "Pd", "In", "In", "In", "In", "In", "In", "In", "In", "In", "Pd", "In", "In", "P", "In", "P", "In", "P", "P", "P", "P", "P", "P", "Al", "Al", "Al", "Al", "In", "In", "In", "In", "P", "P", "P", "P", "Al", "P", "Al", "P", "Al", "P", "Al", "P", "In", "In", "In", "In", "P", "P", "P", "P", "Al", "P", "Al", "P", "Al", "P", "Al", "P", "In", "In", "In", "In", "P", "P", "P", "P", "Al", "P", "Al", "P", "Al", "P", "Al", "P", "In", "In", "In", "In", "P", "P", "P", "P", "Al", "P", "Al", "P", "Al", "P", "Al", "P", "P", "P", "P", "P", "In", "In", "In", "In", "Al", "Al", "Al", "Al", "P", "P", "P", "P", "P", "P", "In", "P", "In", "P", "In", "In", "Pd", "In", "In", "In", "In", "In", "In", "In", "In", "In", "Pd", "Pd", "Pd", "Pd", "Pd", "Pd", "Pd", "Pd", "Pd", "In", "In", "In", "In", "In", "In", "In", "In", "In", "Pd", "Pd", "Pd", "Pd", "Pd", "Pd", "Pd", "Pd", "Pd", "In", "In", "In", "In", "In", "In", "In", "In", "In", "Pd", "Pd", "Pd", "Pd", "Pd", "Pd", "Pd", "Pd", "Pd", "In", "In", "In", "In", "In", "In", "In", "In", "In"], "cartesian_positions_angstrom": [[3.106, 6.156, -16.494], [-3.29, 3.105, -16.488], [-0.348, 1.026, -16.396], [1.256, 3.714, -16.366], [-4.029, 7.402, -16.291], [0.253, 8.098, -16.282], [-2.186, 9.962, -16.279], [-1.439, 5.521, -16.273], [-5.863, 4.934, -16.228], [2.581, 8.308, -14.861], [-0.972, 3.241, -14.864], [3.55, 3.984, -14.803], [5.404, 6.553, -14.688], [-1.861, 7.653, -14.602], [1.768, 1.473, -14.588], [-0.035, 10.344, -14.576], [-3.675, 5.192, -14.574], [0.722, 5.787, -14.48], [3.158, 6.198, -13.304], [-2.044, 2.82, -12.145], [1.893, 2.744, -12.055], [0.014, 4.478, -12.108], [-2.032, 8.549, -12.006], [-3.967, 4.485, -12.056], [2.091, 8.511, -12.008], [0.037, 10.03, -12.003], [3.905, 4.34, -11.952], [6.026, 6.982, -10.111], [-1.99, 6.996, -10.017], [-6.019, 6.963, -10.01], [2.014, 6.989, -10.002], [0.01, 11.384, -10.053], [0.007, 5.686, -10.059], [-3.986, 5.719, -10.036], [4.002, 5.687, -10.017], [-1.996, 2.826, -8.06], [2.004, 2.856, -8.027], [-2.003, 8.546, -8.015], [2.001, 8.562, -8.01], [-0.002, 4.403, -8.037], [-3.996, 4.397, -8.038], [-0.01, 10.104, -8.031], [4.018, 4.402, -8.008], [-4.012, 5.692, -6.018], [2.006, 6.986, -6.018], [-8.024, 5.692, -6.018], [-2.006, 6.986, -6.018], [0.0, 5.692, -6.018], [6.018, 6.986, -6.018], [4.012, 5.692, -6.018], [-6.018, 6.986, -6.018], [2.006, 8.538, -4.012], [-2.006, 8.538, -4.012], [-2.006, 2.846, -4.012], [2.006, 2.846, -4.012], [-4.012, 4.398, -4.012], [0.0, 10.09, -4.012], [0.0, 4.398, -4.012], [4.012, 4.398, -4.012], [-4.012, 5.692, -2.006], [2.006, 6.986, -2.006], [-8.024, 5.692, -2.006], [-2.006, 6.986, -2.006], [0.0, 5.692, -2.006], [6.018, 6.986, -2.006], [4.012, 5.692, -2.006], [-6.018, 6.986, -2.006], [2.006, 8.538, 0.0], [-2.006, 8.538, 0.0], [-2.006, 2.846, 0.0], [2.006, 2.846, 0.0], [-4.012, 4.398, 0.0], [0.0, 10.09, 0.0], [0.0, 4.398, 0.0], [4.012, 4.398, 0.0], [-4.012, 5.692, 2.006], [2.006, 6.986, 2.006], [-8.024, 5.692, 2.006], [-2.006, 6.986, 2.006], [0.0, 5.692, 2.006], [6.018, 6.986, 2.006], [4.012, 5.692, 2.006], [-6.018, 6.986, 2.006], [2.006, 8.538, 4.012], [-2.006, 8.538, 4.012], [-2.006, 2.846, 4.012], [2.006, 2.846, 4.012], [-4.012, 4.398, 4.012], [0.0, 10.09, 4.012], [0.0, 4.398, 4.012], [4.012, 4.398, 4.012], [-4.012, 5.692, 6.018], [2.006, 6.986, 6.018], [-8.024, 5.692, 6.018], [-2.006, 6.986, 6.018], [0.0, 5.692, 6.018], [6.018, 6.986, 6.018], [4.012, 5.692, 6.018], [-6.018, 6.986, 6.018], [4.007, 4.397, 8.004], [-4.007, 4.394, 8.034], [-0.021, 10.103, 8.03], [-0.013, 4.399, 8.034], [1.99, 8.56, 8.01], [-2.013, 8.542, 8.017], [1.993, 2.851, 8.031], [-2.007, 2.823, 8.062], [3.984, 5.682, 10.011], [-4.005, 5.71, 10.033], [-0.012, 5.679, 10.054], [-0.007, 11.376, 10.055], [1.994, 6.98, 9.995], [-2.009, 6.986, 10.012], [-6.037, 6.956, 10.012], [6.009, 6.974, 10.109], [3.883, 4.33, 11.939], [0.014, 10.013, 11.999], [2.071, 8.499, 12.001], [-3.988, 4.471, 12.048], [-2.058, 8.538, 12.0], [-0.012, 4.471, 12.101], [1.87, 2.74, 12.056], [-2.068, 2.805, 12.147], [3.118, 6.167, 13.3], [0.679, 5.763, 14.479], [-3.72, 5.165, 14.569], [-0.08, 10.321, 14.573], [1.725, 1.455, 14.584], [-1.912, 7.633, 14.595], [5.356, 6.533, 14.689], [3.511, 3.96, 14.809], [-1.011, 3.213, 14.864], [2.531, 8.285, 14.85], [-5.91, 4.918, 16.222], [-1.49, 5.5, 16.26], [-2.225, 9.942, 16.285], [0.207, 8.076, 16.27], [-4.075, 7.377, 16.292], [1.212, 3.688, 16.373], [-0.386, 0.999, 16.399], [-3.338, 3.077, 16.477], [3.053, 6.132, 16.49], [2.494, 8.391, 18.104], [-3.696, 5.248, 18.114], [-1.9, 7.732, 18.082], [5.291, 6.464, 18.052], [-1.005, 3.309, 18.088], [0.741, 5.875, 18.041], [-0.069, 10.227, 18.116], [1.736, 1.41, 18.079], [3.498, 3.911, 18.096], [-3.241, 2.996, 19.734], [-1.428, 5.522, 19.805], [0.328, 8.027, 19.844], [-0.529, 1.1, 19.758], [1.22, 3.651, 19.737], [3.016, 6.162, 19.742], [-5.894, 4.892, 19.857], [-4.102, 7.428, 19.842], [5.696, 4.266, 19.804], [2.599, 8.34, 21.527], [-3.65, 5.181, 21.526], [-1.884, 7.728, 21.531], [5.238, 6.501, 21.491], [-0.993, 3.313, 21.519], [0.804, 5.817, 21.526], [-0.12, 10.278, 21.511], [1.659, 1.443, 21.499], [3.441, 3.981, 21.502], [-3.198, 2.983, 23.281], [-1.449, 5.514, 23.281], [0.358, 8.054, 23.213], [-0.546, 1.112, 23.238], [1.268, 3.618, 23.282], [3.03, 6.166, 23.296], [-5.924, 4.88, 23.184], [-4.137, 7.443, 23.179], [5.682, 4.288, 23.198], [2.534, 8.405, 24.979], [-3.742, 5.228, 24.914], [-1.913, 7.78, 24.907], [5.286, 6.446, 24.946], [-0.942, 3.308, 24.98], [0.786, 5.844, 24.934], [-0.119, 10.26, 24.947], [1.711, 1.374, 24.923], [3.518, 3.942, 24.966]]}, "structure_relaxed_in_r2scan": {"lattice_angstrom": [[8.024, 5.692, 0.0], [-8.024, 5.692, 0.0], [1.736, 2.498, 42.995]], "species": ["Pd", "Pd", "Pd", "Pd", "Pd", "Pd", "Pd", "Pd", "Pd", "In", "In", "In", "In", "In", "In", "In", "In", "In", "Pd", "In", "In", "P", "In", "P", "In", "P", "P", "P", "P", "P", "P", "Al", "Al", "Al", "Al", "In", "In", "In", "In", "P", "P", "P", "P", "Al", "P", "Al", "P", "Al", "P", "Al", "P", "In", "In", "In", "In", "P", "P", "P", "P", "Al", "P", "Al", "P", "Al", "P", "Al", "P", "In", "In", "In", "In", "P", "P", "P", "P", "Al", "P", "Al", "P", "Al", "P", "Al", "P", "In", "In", "In", "In", "P", "P", "P", "P", "Al", "P", "Al", "P", "Al", "P", "Al", "P", "P", "P", "P", "P", "In", "In", "In", "In", "Al", "Al", "Al", "Al", "P", "P", "P", "P", "P", "P", "In", "P", "In", "P", "In", "In", "Pd", "In", "In", "In", "In", "In", "In", "In", "In", "In", "Pd", "Pd", "Pd", "Pd", "Pd", "Pd", "Pd", "Pd", "Pd", "In", "In", "In", "In", "In", "In", "In", "In", "In", "Pd", "Pd", "Pd", "Pd", "Pd", "Pd", "Pd", "Pd", "Pd", "In", "In", "In", "In", "In", "In", "In", "In", "In", "Pd", "Pd", "Pd", "Pd", "Pd", "Pd", "Pd", "Pd", "Pd", "In", "In", "In", "In", "In", "In", "In", "In", "In"], "cartesian_positions_angstrom": [[3.101, 6.17, -16.523], [-3.294, 3.102, -16.504], [-0.374, 1.038, -16.411], [1.274, 3.732, -16.398], [-4.045, 7.429, -16.316], [0.277, 8.078, -16.33], [-2.206, 10.007, -16.293], [-1.45, 5.542, -16.322], [-5.872, 4.93, -16.228], [2.574, 8.309, -14.849], [-0.976, 3.27, -14.888], [3.542, 3.992, -14.801], [5.393, 6.594, -14.683], [-1.863, 7.691, -14.633], [1.744, 1.487, -14.6], [-0.041, 10.337, -14.579], [-3.674, 5.224, -14.581], [0.706, 5.792, -14.491], [3.149, 6.199, -13.276], [-2.051, 2.796, -12.126], [1.892, 2.714, -12.039], [0.013, 4.46, -12.115], [-2.012, 8.522, -12.002], [-3.951, 4.493, -12.055], [2.117, 8.53, -11.983], [0.046, 10.018, -11.998], [3.906, 4.302, -11.957], [6.024, 6.961, -10.091], [-1.997, 6.988, -10.004], [-6.02, 6.949, -9.99], [2.007, 6.974, -9.999], [0.013, 11.366, -10.042], [-0.006, 5.68, -10.054], [-3.986, 5.71, -10.021], [3.997, 5.672, -10.026], [-2.002, 2.823, -8.056], [2.008, 2.853, -8.023], [-2.001, 8.542, -8.011], [1.999, 8.553, -8.009], [-0.005, 4.393, -8.036], [-4.003, 4.386, -8.029], [-0.009, 10.094, -8.023], [4.02, 4.395, -8.01], [-4.012, 5.692, -6.018], [2.006, 6.986, -6.018], [-8.024, 5.692, -6.018], [-2.006, 6.986, -6.018], [0.0, 5.692, -6.018], [6.018, 6.986, -6.018], [4.012, 5.692, -6.018], [-6.018, 6.986, -6.018], [2.006, 8.538, -4.012], [-2.006, 8.538, -4.012], [-2.006, 2.846, -4.012], [2.006, 2.846, -4.012], [-4.012, 4.398, -4.012], [0.0, 10.09, -4.012], [0.0, 4.398, -4.012], [4.012, 4.398, -4.012], [-4.012, 5.692, -2.006], [2.006, 6.986, -2.006], [-8.024, 5.692, -2.006], [-2.006, 6.986, -2.006], [0.0, 5.692, -2.006], [6.018, 6.986, -2.006], [4.012, 5.692, -2.006], [-6.018, 6.986, -2.006], [2.006, 8.538, 0.0], [-2.006, 8.538, 0.0], [-2.006, 2.846, 0.0], [2.006, 2.846, 0.0], [-4.012, 4.398, 0.0], [0.0, 10.09, 0.0], [0.0, 4.398, 0.0], [4.012, 4.398, 0.0], [-4.012, 5.692, 2.006], [2.006, 6.986, 2.006], [-8.024, 5.692, 2.006], [-2.006, 6.986, 2.006], [0.0, 5.692, 2.006], [6.018, 6.986, 2.006], [4.012, 5.692, 2.006], [-6.018, 6.986, 2.006], [2.006, 8.538, 4.012], [-2.006, 8.538, 4.012], [-2.006, 2.846, 4.012], [2.006, 2.846, 4.012], [-4.012, 4.398, 4.012], [0.0, 10.09, 4.012], [0.0, 4.398, 4.012], [4.012, 4.398, 4.012], [-4.012, 5.692, 6.018], [2.006, 6.986, 6.018], [-8.024, 5.692, 6.018], [-2.006, 6.986, 6.018], [0.0, 5.692, 6.018], [6.018, 6.986, 6.018], [4.012, 5.692, 6.018], [-6.018, 6.986, 6.018], [4.014, 4.394, 8.006], [-4.007, 4.388, 8.027], [-0.016, 10.096, 8.025], [-0.011, 4.39, 8.031], [1.994, 8.56, 8.005], [-2.007, 8.544, 8.01], [2.002, 2.851, 8.026], [-2.008, 2.821, 8.059], [3.99, 5.673, 10.018], [-3.997, 5.709, 10.02], [-0.008, 5.69, 10.039], [0.0, 11.363, 10.05], [2.003, 6.979, 9.988], [-2.007, 6.985, 9.997], [-6.032, 6.948, 9.996], [6.017, 6.968, 10.103], [3.902, 4.307, 11.947], [0.036, 10.001, 12.001], [2.114, 8.513, 11.985], [-3.965, 4.488, 12.054], [-2.028, 8.511, 12.0], [0.02, 4.485, 12.098], [1.884, 2.719, 12.045], [-2.036, 2.823, 12.13], [3.115, 6.156, 13.302], [0.66, 5.754, 14.505], [-3.722, 5.189, 14.588], [-0.083, 10.312, 14.582], [1.698, 1.464, 14.602], [-1.918, 7.667, 14.629], [5.347, 6.556, 14.709], [3.5, 3.95, 14.823], [-1.022, 3.224, 14.892], [2.528, 8.28, 14.85], [-5.919, 4.902, 16.233], [-1.498, 5.512, 16.302], [-2.241, 9.97, 16.319], [0.224, 8.053, 16.319], [-4.091, 7.385, 16.333], [1.222, 3.69, 16.414], [-0.412, 1.001, 16.436], [-3.343, 3.063, 16.512], [3.044, 6.129, 16.527], [2.48, 8.393, 18.101], [-3.708, 5.244, 18.119], [-1.905, 7.731, 18.072], [5.293, 6.479, 18.066], [-1.019, 3.314, 18.092], [0.729, 5.879, 18.055], [-0.066, 10.222, 18.118], [1.736, 1.404, 18.067], [3.51, 3.91, 18.1], [-3.268, 2.995, 19.762], [-1.442, 5.508, 19.819], [0.31, 8.02, 19.827], [-0.506, 1.114, 19.744], [1.216, 3.668, 19.736], [3.022, 6.158, 19.734], [-5.904, 4.872, 19.854], [-4.105, 7.429, 19.799], [5.707, 4.278, 19.795], [2.585, 8.335, 21.518], [-3.672, 5.19, 21.52], [-1.898, 7.735, 21.511], [5.245, 6.493, 21.483], [-0.992, 3.31, 21.508], [0.799, 5.817, 21.519], [-0.125, 10.284, 21.508], [1.674, 1.436, 21.483], [3.457, 3.974, 21.488], [-3.197, 2.973, 23.25], [-1.477, 5.511, 23.254], [0.339, 8.035, 23.188], [-0.536, 1.132, 23.223], [1.289, 3.622, 23.244], [3.025, 6.16, 23.281], [-5.946, 4.869, 23.193], [-4.134, 7.437, 23.167], [5.684, 4.298, 23.212], [2.524, 8.4, 24.937], [-3.756, 5.232, 24.89], [-1.93, 7.782, 24.883], [5.297, 6.447, 24.914], [-0.937, 3.321, 24.95], [0.778, 5.834, 24.904], [-0.13, 10.267, 24.936], [1.711, 1.374, 24.9], [3.513, 3.936, 24.957]]}}, {"contact_face": "(100)", "contact_strains_percent": [6.6, 0.4], "area_angstrom2": 68.5, "formula": "Al18In51P39Pd26", "electron_barrier_eV": 1.29, "hole_barrier_eV": 0.95, "interface_energy_J_per_m2": 0.74, "k_mesh": [4, 4, 1], "largest_force_eV_per_angstrom": 0.073, "relaxation_settled": true, "thickest_mixed_layer_angstrom": 0.0, "contact_atoms": 56, "contact_atoms_over_3.6_angstrom_from_the_semiconductors": 42, "structure_from_the_learned_potential": {"lattice_angstrom": [[4.012, 5.692, 0.0], [-8.024, 5.692, 0.0], [1.321, 1.895, 41.831]], "species": ["In", "In", "In", "In", "In", "In", "Pd", "Pd", "Pd", "Pd", "Pd", "Pd", "In", "In", "In", "In", "In", "In", "Pd", "In", "In", "In", "P", "P", "P", "P", "P", "P", "Al", "Al", "Al", "In", "In", "In", "P", "P", "P", "Al", "P", "Al", "P", "Al", "P", "In", "In", "In", "P", "P", "P", "Al", "P", "Al", "P", "Al", "P", "In", "In", "In", "P", "P", "P", "Al", "P", "Al", "P", "Al", "P", "In", "In", "In", "P", "P", "P", "Al", "P", "Al", "P", "Al", "P", "P", "P", "P", "In", "In", "In", "Al", "Al", "Al", "P", "P", "P", "P", "P", "P", "In", "In", "In", "Pd", "In", "In", "In", "In", "In", "In", "Pd", "Pd", "Pd", "Pd", "Pd", "Pd", "In", "In", "In", "In", "In", "In", "Pd", "Pd", "Pd", "Pd", "Pd", "Pd", "In", "In", "In", "In", "In", "In", "Pd", "Pd", "Pd", "Pd", "Pd", "Pd"], "cartesian_positions_angstrom": [[-0.312, 3.993, -17.871], [-1.011, 8.78, -17.856], [-3.65, 10.761, -17.866], [-3.053, 6.048, -17.664], [-5.737, 7.862, -17.768], [1.67, 6.99, -17.794], [-0.567, 6.284, -16.425], [-2.693, 3.725, -16.241], [-0.018, 1.586, -16.2], [2.074, 4.648, -16.257], [-3.475, 8.562, -16.315], [-5.412, 5.307, -16.126], [-1.098, 8.563, -14.879], [-0.257, 3.987, -14.815], [-5.638, 7.704, -14.704], [1.728, 6.938, -14.576], [-3.738, 10.714, -14.559], [-3.272, 5.679, -14.283], [-0.725, 6.297, -13.488], [-2.115, 2.721, -12.07], [-6.028, 8.648, -12.109], [-1.926, 8.465, -12.046], [-3.982, 4.461, -12.007], [-3.916, 10.089, -12.042], [-0.134, 4.41, -12.036], [-6.001, 7.048, -10.098], [2.003, 6.915, -10.035], [-1.989, 6.994, -9.993], [-3.96, 11.406, -10.067], [-4.003, 5.724, -10.031], [-0.024, 5.651, -10.006], [-2.018, 2.822, -8.051], [-6.005, 8.541, -8.039], [-2.003, 8.564, -8.009], [-4.003, 10.114, -8.041], [-4.005, 4.415, -8.028], [-0.008, 4.371, -7.999], [-4.012, 5.692, -6.018], [-2.006, 6.986, -6.018], [-8.024, 5.692, -6.018], [-6.018, 6.986, -6.018], [0.0, 5.692, -6.018], [2.006, 6.986, -6.018], [-2.006, 8.538, -4.012], [2.006, 2.846, -4.012], [-2.006, 2.846, -4.012], [-4.012, 4.398, -4.012], [-4.012, 10.09, -4.012], [0.0, 4.398, -4.012], [-4.012, 5.692, -2.006], [-2.006, 6.986, -2.006], [-8.024, 5.692, -2.006], [-6.018, 6.986, -2.006], [0.0, 5.692, -2.006], [2.006, 6.986, -2.006], [-2.006, 8.538, 0.0], [2.006, 2.846, 0.0], [-2.006, 2.846, 0.0], [-4.012, 4.398, 0.0], [-4.012, 10.09, 0.0], [0.0, 4.398, 0.0], [-4.012, 5.692, 2.006], [-2.006, 6.986, 2.006], [-8.024, 5.692, 2.006], [-6.018, 6.986, 2.006], [0.0, 5.692, 2.006], [2.006, 6.986, 2.006], [-2.006, 8.538, 4.012], [2.006, 2.846, 4.012], [-2.006, 2.846, 4.012], [-4.012, 4.398, 4.012], [-4.012, 10.09, 4.012], [0.0, 4.398, 4.012], [-4.012, 5.692, 6.018], [-2.006, 6.986, 6.018], [-8.024, 5.692, 6.018], [-6.018, 6.986, 6.018], [0.0, 5.692, 6.018], [2.006, 6.986, 6.018], [-4.028, 10.058, 7.997], [-0.001, 4.408, 8.023], [-4.011, 4.418, 8.039], [-2.011, 2.868, 8.012], [-2.002, 8.537, 8.044], [-6.038, 8.509, 8.057], [-4.05, 11.337, 10.004], [-0.007, 5.709, 10.027], [-3.97, 5.702, 10.068], [2.005, 6.982, 9.99], [-6.031, 6.903, 10.037], [-2.001, 7.039, 10.097], [-4.166, 10.095, 12.029], [-3.929, 4.379, 12.041], [0.008, 4.439, 11.997], [-1.945, 2.747, 12.05], [-6.14, 8.402, 12.072], [-2.036, 8.641, 12.106], [3.256, 6.273, 13.495], [0.706, 5.646, 14.27], [-3.754, 5.0, 14.56], [-6.315, 6.928, 14.57], [-1.646, 7.69, 14.698], [-4.291, 9.658, 14.823], [-1.127, 2.851, 14.885], [-1.417, 5.301, 16.13], [-5.968, 4.646, 16.26], [0.513, 8.552, 16.323], [-4.04, 7.253, 16.198], [1.282, 3.718, 16.255], [3.445, 6.272, 16.426], [-6.357, 6.987, 17.789], [-1.746, 7.861, 17.765], [0.949, 6.047, 17.661], [-3.674, 5.054, 17.868], [-1.044, 3.084, 17.864], [-4.362, 9.675, 17.875], [1.277, 3.663, 19.365], [-4.038, 7.35, 19.4], [-1.297, 5.538, 19.334], [3.322, 6.408, 19.379], [-2.019, 10.284, 19.383], [0.583, 8.297, 19.376], [0.993, 5.974, 20.886], [-4.392, 9.76, 20.94], [-1.714, 7.889, 20.914], [-1.073, 3.149, 20.92], [-6.369, 6.928, 20.895], [-3.694, 5.002, 20.939], [1.268, 3.568, 22.429], [-3.962, 7.415, 22.5], [-1.358, 5.592, 22.467], [3.355, 6.499, 22.442], [-2.085, 10.206, 22.467], [0.6, 8.284, 22.451]]}, "structure_relaxed_in_r2scan": {"lattice_angstrom": [[4.012, 5.692, 0.0], [-8.024, 5.692, 0.0], [1.316, 1.894, 41.749]], "species": ["In", "In", "In", "In", "In", "In", "Pd", "Pd", "Pd", "Pd", "Pd", "Pd", "In", "In", "In", "In", "In", "In", "Pd", "In", "In", "In", "P", "P", "P", "P", "P", "P", "Al", "Al", "Al", "In", "In", "In", "P", "P", "P", "Al", "P", "Al", "P", "Al", "P", "In", "In", "In", "P", "P", "P", "Al", "P", "Al", "P", "Al", "P", "In", "In", "In", "P", "P", "P", "Al", "P", "Al", "P", "Al", "P", "In", "In", "In", "P", "P", "P", "Al", "P", "Al", "P", "Al", "P", "P", "P", "P", "In", "In", "In", "Al", "Al", "Al", "P", "P", "P", "P", "P", "P", "In", "In", "In", "Pd", "In", "In", "In", "In", "In", "In", "Pd", "Pd", "Pd", "Pd", "Pd", "Pd", "In", "In", "In", "In", "In", "In", "Pd", "Pd", "Pd", "Pd", "Pd", "Pd", "In", "In", "In", "In", "In", "In", "Pd", "Pd", "Pd", "Pd", "Pd", "Pd"], "cartesian_positions_angstrom": [[-0.307, 3.998, -17.837], [-1.004, 8.777, -17.82], [-3.649, 10.791, -17.809], [-3.036, 6.06, -17.644], [-5.739, 7.854, -17.727], [1.689, 6.997, -17.787], [-0.55, 6.318, -16.433], [-2.678, 3.706, -16.243], [-0.056, 1.661, -16.175], [2.058, 4.638, -16.304], [-3.463, 8.538, -16.342], [-5.356, 5.314, -16.14], [-1.112, 8.569, -14.86], [-0.242, 4.026, -14.799], [-5.656, 7.717, -14.724], [1.717, 6.95, -14.602], [-3.73, 10.747, -14.593], [-3.26, 5.664, -14.286], [-0.717, 6.326, -13.434], [-2.137, 2.674, -12.059], [-6.001, 8.616, -12.103], [-1.944, 8.481, -12.018], [-3.976, 4.442, -12.006], [-3.919, 10.097, -12.066], [-0.139, 4.331, -12.049], [-6.0, 7.04, -10.087], [1.994, 6.891, -10.018], [-1.995, 6.981, -9.989], [-3.96, 11.397, -10.066], [-4.012, 5.715, -10.021], [-0.031, 5.634, -10.032], [-2.018, 2.817, -8.047], [-6.004, 8.54, -8.037], [-2.004, 8.56, -8.004], [-4.001, 10.108, -8.043], [-4.004, 4.403, -8.024], [-0.011, 4.366, -8.014], [-4.012, 5.692, -6.018], [-2.006, 6.986, -6.018], [-8.024, 5.692, -6.018], [-6.018, 6.986, -6.018], [0.0, 5.692, -6.018], [2.006, 6.986, -6.018], [-2.006, 8.538, -4.012], [2.006, 2.846, -4.012], [-2.006, 2.846, -4.012], [-4.012, 4.398, -4.012], [-4.012, 10.09, -4.012], [0.0, 4.398, -4.012], [-4.012, 5.692, -2.006], [-2.006, 6.986, -2.006], [-8.024, 5.692, -2.006], [-6.018, 6.986, -2.006], [0.0, 5.692, -2.006], [2.006, 6.986, -2.006], [-2.006, 8.538, 0.0], [2.006, 2.846, 0.0], [-2.006, 2.846, 0.0], [-4.012, 4.398, 0.0], [-4.012, 10.09, 0.0], [0.0, 4.398, 0.0], [-4.012, 5.692, 2.006], [-2.006, 6.986, 2.006], [-8.024, 5.692, 2.006], [-6.018, 6.986, 2.006], [0.0, 5.692, 2.006], [2.006, 6.986, 2.006], [-2.006, 8.538, 4.012], [2.006, 2.846, 4.012], [-2.006, 2.846, 4.012], [-4.012, 4.398, 4.012], [-4.012, 10.09, 4.012], [0.0, 4.398, 4.012], [-4.012, 5.692, 6.018], [-2.006, 6.986, 6.018], [-8.024, 5.692, 6.018], [-6.018, 6.986, 6.018], [0.0, 5.692, 6.018], [2.006, 6.986, 6.018], [-4.028, 10.056, 8.012], [0.003, 4.403, 8.023], [-4.008, 4.413, 8.042], [-2.009, 2.867, 8.007], [-1.999, 8.537, 8.041], [-6.036, 8.506, 8.051], [-4.054, 11.323, 10.028], [-0.006, 5.715, 10.02], [-3.97, 5.697, 10.07], [2.009, 6.984, 9.99], [-6.038, 6.887, 10.023], [-2.0, 7.037, 10.093], [-4.165, 10.034, 12.05], [-3.93, 4.39, 12.068], [0.024, 4.431, 11.995], [-1.948, 2.771, 12.036], [-6.152, 8.367, 12.063], [-2.009, 8.615, 12.11], [3.269, 6.297, 13.479], [0.703, 5.623, 14.288], [-3.748, 5.037, 14.593], [-6.331, 6.944, 14.615], [-1.654, 7.706, 14.732], [-4.273, 9.704, 14.822], [-1.168, 2.838, 14.89], [-1.38, 5.287, 16.131], [-5.989, 4.627, 16.304], [0.51, 8.535, 16.372], [-4.076, 7.334, 16.172], [1.299, 3.693, 16.285], [3.45, 6.318, 16.491], [-6.323, 6.983, 17.802], [-1.748, 7.843, 17.753], [0.945, 6.051, 17.659], [-3.682, 5.098, 17.832], [-1.037, 3.083, 17.853], [-4.354, 9.67, 17.857], [1.287, 3.674, 19.338], [-4.004, 7.383, 19.414], [-1.324, 5.484, 19.295], [3.329, 6.382, 19.399], [-2.023, 10.263, 19.371], [0.6, 8.359, 19.374], [0.969, 5.981, 20.839], [-4.381, 9.74, 20.931], [-1.699, 7.888, 20.891], [-1.06, 3.153, 20.894], [-6.361, 6.943, 20.86], [-3.686, 5.012, 20.913], [1.293, 3.583, 22.379], [-3.979, 7.374, 22.491], [-1.366, 5.605, 22.441], [3.349, 6.478, 22.386], [-2.073, 10.256, 22.399], [0.622, 8.276, 22.408]]}}, {"contact_face": "(110)", "contact_strains_percent": [0.6, 0.3], "area_angstrom2": 45.7, "formula": "Al12In32P26Pd16", "electron_barrier_eV": 1.15, "hole_barrier_eV": 1.09, "interface_energy_J_per_m2": 0.77, "k_mesh": [6, 4, 1], "largest_force_eV_per_angstrom": 0.065, "relaxation_settled": true, "thickest_mixed_layer_angstrom": 0.0, "contact_atoms": 34, "contact_atoms_over_3.6_angstrom_from_the_semiconductors": 24, "structure_from_the_learned_potential": {"lattice_angstrom": [[0.0, 5.692, 0.0], [-8.024, 0.0, 0.0], [4.004, -0.01, 40.2]], "species": ["In", "In", "In", "Pd", "Pd", "Pd", "Pd", "In", "Pd", "In", "In", "P", "In", "In", "P", "P", "Al", "P", "Al", "In", "In", "P", "P", "Al", "P", "Al", "P", "In", "In", "P", "P", "Al", "P", "Al", "P", "In", "In", "P", "P", "Al", "P", "Al", "P", "In", "In", "P", "P", "Al", "P", "Al", "P", "P", "P", "In", "In", "Al", "P", "Al", "P", "P", "In", "In", "P", "In", "In", "Pd", "In", "Pd", "Pd", "Pd", "Pd", "In", "In", "In", "Pd", "Pd", "Pd", "In", "In", "In", "Pd", "Pd", "Pd", "In", "In", "In"], "cartesian_positions_angstrom": [[-2.226, 1.139, -16.729], [-7.489, 3.117, -16.595], [-4.93, 4.842, -16.564], [-4.932, 1.938, -16.7], [-2.062, 4.091, -16.571], [-7.523, 5.967, -16.55], [-1.0, 2.12, -14.528], [-3.588, 2.959, -14.533], [-3.596, 5.788, -14.304], [-6.234, 1.204, -14.299], [-0.844, 5.108, -14.232], [-3.951, 4.548, -12.188], [-5.972, 2.932, -12.071], [-1.986, 2.75, -12.01], [-0.015, 4.372, -11.909], [-5.993, 1.326, -10.067], [-4.019, 5.676, -10.07], [-2.021, 1.266, -9.998], [-8.012, 5.732, -9.995], [-6.006, 2.84, -8.028], [-2.01, 2.866, -8.02], [-4.017, 4.408, -8.039], [-8.008, 4.402, -8.014], [-4.012, 0.0, -6.018], [-6.018, 1.294, -6.018], [-8.024, 0.0, -6.018], [-2.006, 1.294, -6.018], [-6.018, 2.846, -4.012], [-2.006, 2.846, -4.012], [-4.012, 4.398, -4.012], [-8.024, 4.398, -4.012], [-4.012, 0.0, -2.006], [-6.018, 1.294, -2.006], [-8.024, 0.0, -2.006], [-2.006, 1.294, -2.006], [-6.018, 2.846, 0.0], [-2.006, 2.846, 0.0], [-4.012, 4.398, 0.0], [-8.024, 4.398, 0.0], [-4.012, 0.0, 2.006], [-6.018, 1.294, 2.006], [-8.024, 0.0, 2.006], [-2.006, 1.294, 2.006], [-6.018, 2.846, 4.012], [-2.006, 2.846, 4.012], [-4.012, 4.398, 4.012], [-8.024, 4.398, 4.012], [-4.012, 0.0, 6.018], [-6.018, 1.294, 6.018], [-8.024, 0.0, 6.018], [-2.006, 1.294, 6.018], [-8.016, 4.395, 8.01], [-4.026, 4.401, 8.035], [-2.018, 2.86, 8.025], [-6.014, 2.834, 8.033], [-8.025, 5.722, 9.992], [-2.037, 1.252, 9.999], [-4.033, 5.66, 10.071], [-6.006, 1.313, 10.068], [-0.035, 4.362, 11.907], [-2.001, 2.732, 12.014], [-5.997, 2.918, 12.074], [-3.971, 4.532, 12.192], [-0.856, 5.101, 14.232], [-6.242, 1.196, 14.3], [-3.608, 5.784, 14.299], [-3.593, 2.957, 14.538], [-1.007, 2.113, 14.528], [-2.066, 4.088, 16.573], [-7.536, 5.966, 16.545], [-4.942, 1.93, 16.696], [-4.941, 4.836, 16.569], [-7.496, 3.115, 16.594], [-2.236, 1.135, 16.729], [-6.19, 3.952, 19.002], [-3.648, 5.792, 18.885], [-0.781, 2.179, 18.929], [-6.244, 1.109, 19.015], [-3.514, 3.012, 18.898], [-0.848, 4.976, 18.927], [-4.793, 2.178, 21.269], [-2.177, 3.954, 21.2], [-7.659, 5.785, 21.314], [-4.859, 4.974, 21.273], [-2.23, 1.11, 21.184], [-7.526, 3.007, 21.304]]}, "structure_relaxed_in_r2scan": {"lattice_angstrom": [[0.0, 5.692, 0.0], [-8.024, 0.0, 0.0], [4.038, -0.01, 40.272]], "species": ["In", "In", "In", "Pd", "Pd", "Pd", "Pd", "In", "Pd", "In", "In", "P", "In", "In", "P", "P", "Al", "P", "Al", "In", "In", "P", "P", "Al", "P", "Al", "P", "In", "In", "P", "P", "Al", "P", "Al", "P", "In", "In", "P", "P", "Al", "P", "Al", "P", "In", "In", "P", "P", "Al", "P", "Al", "P", "P", "P", "In", "In", "Al", "P", "Al", "P", "P", "In", "In", "P", "In", "In", "Pd", "In", "Pd", "Pd", "Pd", "Pd", "In", "In", "In", "Pd", "Pd", "Pd", "In", "In", "In", "Pd", "Pd", "Pd", "In", "In", "In"], "cartesian_positions_angstrom": [[-2.252, 1.094, -16.721], [-7.516, 3.124, -16.605], [-4.948, 4.819, -16.568], [-4.902, 1.95, -16.696], [-2.166, 4.015, -16.683], [-7.52, 5.974, -16.563], [-0.992, 2.112, -14.552], [-3.602, 2.91, -14.48], [-3.636, 5.738, -14.313], [-6.248, 1.184, -14.277], [-0.882, 5.076, -14.28], [-3.927, 4.515, -12.149], [-5.965, 2.918, -12.055], [-1.923, 2.755, -12.007], [0.02, 4.422, -11.946], [-5.988, 1.325, -10.05], [-4.012, 5.686, -10.055], [-2.01, 1.27, -9.995], [-8.002, 5.731, -9.988], [-6.0, 2.844, -8.023], [-2.003, 2.868, -8.018], [-4.01, 4.406, -8.033], [-8.006, 4.396, -8.01], [-4.012, 0.0, -6.018], [-6.018, 1.294, -6.018], [-8.024, 0.0, -6.018], [-2.006, 1.294, -6.018], [-6.018, 2.846, -4.012], [-2.006, 2.846, -4.012], [-4.012, 4.398, -4.012], [-8.024, 4.398, -4.012], [-4.012, 0.0, -2.006], [-6.018, 1.294, -2.006], [-8.024, 0.0, -2.006], [-2.006, 1.294, -2.006], [-6.018, 2.846, 0.0], [-2.006, 2.846, 0.0], [-4.012, 4.398, 0.0], [-8.024, 4.398, 0.0], [-4.012, 0.0, 2.006], [-6.018, 1.294, 2.006], [-8.024, 0.0, 2.006], [-2.006, 1.294, 2.006], [-6.018, 2.846, 4.012], [-2.006, 2.846, 4.012], [-4.012, 4.398, 4.012], [-8.024, 4.398, 4.012], [-4.012, 0.0, 6.018], [-6.018, 1.294, 6.018], [-8.024, 0.0, 6.018], [-2.006, 1.294, 6.018], [-8.009, 4.394, 8.007], [-4.014, 4.404, 8.031], [-2.007, 2.867, 8.016], [-6.003, 2.843, 8.022], [-8.007, 5.729, 9.982], [-2.015, 1.266, 9.988], [-4.017, 5.684, 10.05], [-5.994, 1.321, 10.046], [0.013, 4.416, 11.935], [-1.928, 2.749, 11.997], [-5.971, 2.914, 12.049], [-3.932, 4.51, 12.142], [-0.878, 5.074, 14.268], [-6.243, 1.176, 14.264], [-3.633, 5.738, 14.299], [-3.599, 2.909, 14.469], [-0.987, 2.11, 14.537], [-2.157, 4.016, 16.664], [-7.515, 5.974, 16.551], [-4.896, 1.946, 16.681], [-4.939, 4.817, 16.554], [-7.506, 3.123, 16.583], [-2.244, 1.094, 16.705], [-6.238, 3.973, 18.997], [-3.589, 5.785, 18.894], [-0.856, 2.16, 18.885], [-6.236, 1.125, 19.009], [-3.556, 2.991, 18.95], [-0.843, 4.983, 18.956], [-4.864, 2.154, 21.362], [-2.221, 3.974, 21.247], [-7.593, 5.783, 21.359], [-4.85, 4.977, 21.294], [-2.218, 1.124, 21.244], [-7.563, 2.988, 21.3]]}}], "notes_on_the_results": {"notes": ["the search could add or remove atoms at the chemical potentials given, as if from a reservoir, and the interface energy includes what that gained; had the two crystals been their only source, with pure elements left over or the alloy's proportions shifted, the same cells would give 0.93 J/m², or less if those elements reacted in turn"]}, "run_times": ["structure search with the learned potential PET-MAD, 4 runs (86 to 187 atoms): 371 to 904 s each on 16 vCPUs (AMD EPYC).", "r²SCAN relaxation in our DFT code, 4 runs (86 to 187 atoms): 48 to 300 s each on 16 vCPUs (AMD EPYC, Intel Xeon).", "r²SCAN single point in our DFT code (165 atoms): 499 s on 16 vCPUs (AMD EPYC).", "r²SCAN single point in our DFT code (187 atoms): 207 s on 60 vCPUs (AMD EPYC).", "r²SCAN single point in our DFT code, 2 runs (86 to 134 atoms): 123 to 239 s each on 16 vCPUs (AMD EPYC)."]}